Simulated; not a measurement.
{"formula": "PbSnTe2", "space_group": "P4/mmm", "property": "barrier to an ion's migration", "of": {"ion": "Te", "charge": -2, "mechanism": "vacancy", "path": "the easiest that leads in all three directions"}, "method": {"name": "r²SCAN+rVV10 in a supercell, on paths from nudged elastic bands in the learned potential PET-MAD", "program": "The DFT code, with UPET 0.3.1 and ASE 3.30 for the paths", "known_error": "For doubly charged ions in crystals without moments we have compared only four barriers with measurements, which plain r²SCAN missed by 0.1 to 0.3 eV, three of them too low."}, "notes": ["The barrier is the least energy, above the lowest form of one isolated vacancy, at which the hops that were found join into one network in three directions. The energy to make the vacancy, its binding to other defects, and zero-point motion are left out.", "The potential's own figures come from structures that the learned potential PET-MAD relaxed and DFT didn't. The potential was trained on r²SCAN, and has no notion of charge.", "Within one search, any second potential only recalculates the energies, with no atom moved, and its figures aren't given here.", "An element's sites are numbered in the order in which the structure lists them.", "The search follows a limited number of forms and hops, and can miss a lower path.", "Fixed settings of the search for hops, unless a run says otherwise: BFGS relaxes the defect's forms to 0.015 eV/Å or for 150 steps, whichever comes first. Each hop is first relaxed halfway along, in up to 5 of the roomiest ways past the atoms in between. Only hops that may bear on a barrier, and a few more, get a band, by one of those ways. Another way gets one only if its middle lies below that band's top, so a lower way can be missed. A band starts with 5 to 9 images between its ends, and has springs of 1 eV/Å² and the improved tangent. FIRE moves it to 0.3 eV/Å or for 25 steps, and then, with its top image climbing and looser limits for the others, to 0.04 eV/Å or for 80 steps. A band that passes a resting place is split there. A top image that hasn't settled is then moved on its own, by BFGS. A hop is given up if its ends relax to other places, if over 0.12 eV/Å is left on its top image, or if an atom jumps over 2.2 Å between images. In a larger cell BFGS relaxes each form and saddle to 0.01 eV/Å or for 110 steps, with a saddle kept from moving along its band. Any band still running 120 minutes into the search is stopped, and so is any relaxation at 180 minutes.", "Fixed settings of DFT's correction of a hop: it takes up to 10 quasi-Newton steps, which start from the potential's force constants and move no atom over 0.2 Å. They end once the next is predicted to change the energy by under 0.02 eV, or 0.06 after the last that is allowed, and that change is added. A saddle whose first forces reach 0.15 eV/Å (rms) is also tested by a step off it, if any step is left.", "The values leave out spin–orbit coupling.", "The remaining notes are on the crystal's structure and ground state.", "Without spin–orbit coupling, the gap in r²SCAN+rVV10 of a compound of Pb, Bi or Po can be far wider than the real one, as it is in PbTe and Bi₂Te₃.", "With spin–orbit coupling a gap in r²SCAN+rVV10 is usually too narrow, so it needn't be nearer the real one than the gap without."], "caution": "Some of these results are doubtful; see the notes after them.", "values": {"barrier_in_all_three_directions_eV": 1.23, "hops_calculated_in_DFT": [{"between": "Te2 and Te1", "length_Å": 4.54, "direction": "along ⟨111⟩", "saddle_above_the_lowest_form_eV": 1.23}], "energy_above_the_lowest_form_eV": {"Te2": 0.0, "Te1": 0.07}, "neighbours_of_the_moving_ion": {"at_the_limiting_saddle": "2 Sn at 2.92 to 2.99 Å and 2 Pb at 3.07 to 3.27 Å", "nearest_other_atom_there": "Te at 3.87 Å", "nearest_Sn_there_had_they_not_moved": "2.13 to 3.65 Å", "nearest_Sn_when_it_is_on_its_lattice_site": "4 at 3.21 Å"}, "by_the_learned_potential_alone": {"barrier_in_all_three_directions_without_size_correction_eV": null, "energies_along_the_limiting_hop_without_size_correction_eV": [0.0, 0.15, 0.32, 0.77, 1.15, 1.27, 1.1, 0.78, 0.33, 0.21, 0.1], "limiting_hop_bows_by_Å": 0.3}}, "structure": {"cell": {"a": 4.537, "c": 6.414}, "sites": [["Pb", "1a", 0, 0, 0], ["Sn", "1d", 0.5, 0.5, 0.5], ["Te", "1b", 0, 0, 0.5], ["Te", "1c", 0.5, 0.5, 0]], "relaxed_in": "r²SCAN+rVV10", "starting_structure": "an ordered model of a disordered alloy, made by putting other elements into a structure from the Materials Project or the Crystallography Open Database and relaxing it with the learned potential PET-OMat"}, "ground_state": {"method": "r²SCAN+rVV10", "program": "dft", "energy_above_hull_meV_per_atom": 8, "magnetic_order": "none"}, "notes_on_the_results": {"notes": ["The supercell has 64 atoms and repeats every 12.8 Å, with the crystal's lattice held. The vacancy is made by removing Te²⁻, against a uniform background charge, so no polaron goes with it. The crystal's gap is too narrow to tell whether the vacancy keeps that charge, or passes some of it to the bands.", "In PET-MAD the perfect supercell is slightly unstable: relaxed from small random shifts, its atoms end up to 0.08 Å from their sites, and its energy falls by 0.5 meV per atom, or 0.03 eV in all. The hops are those of the distorted supercell, with one of each kind standing for the rest.", "As the potential relaxes it in this supercell, without DFT, the vacancy is lowest at Te2. It is 0.10 eV higher at Te1.", "The barrier isn't corrected for the strain between the defect and its periodic copies, which is often worth 0.1 eV. The potential's correction, from a cell of 320 atoms (24.0 Å), wasn't applied, since its energies shift there against each other by up to 0.45 eV, which is more than strain would explain, so the cell's size may matter more than usual. By a sum over point charges, the charge's interaction with its copies makes the barrier too high by about 0.5 eV divided by the static permittivity, which wasn't calculated.", "On the potential's vacancy and saddle, r²SCAN+rVV10 found forces of 0.10 eV/Å (rms). Relaxing them in r²SCAN+rVV10 moved atoms by up to 0.32 Å. That took 3 steps for the vacancy and 6 steps for the saddle.", "Of 7 candidate hops, the potential has a finished band for 3. With no correction for the cell's size, it has the limiting hop's top at 1.27 eV. The lowest hops that this calculation left to the potential are one from Te1 to Te1, of 4.54 Å along a, with its top at 1.01 eV; one from Te2 to Te2, of 4.54 Å along a, at 1.39 eV. Those with no finished band include one from Te2 to Te2, of 6.41 Å along c, whose roughly relaxed middle lies at 2.23 eV.", "The easiest path, which crosses the crystal in the ab plane, takes 1.09 eV, by a calculation that rests partly on structures which only the potential relaxed.", "The potential's own barrier has no value, since the top of a hop that may decide the barrier changes from 1.01 to 1.29 eV between supercells of 64 and 320 atoms. Taken as they stand, its energies give 1.27 eV in this supercell."]}, "run_times": {"this_property": ["The learned potential PET-MAD, relaxations and nudged elastic bands for a vacancy's hops, then single points of the smaller cell in PET-OMat (63 atoms, at least 3 paths, minima and saddles relaxed again with 319 atoms): 6.3 min on 16 vCPUs (Intel Xeon).", "The learned potential PET-MAD, finite-difference Hessian to precondition DFT's steps, 3 runs (63 atoms): 37 to 43 s each on 4 vCPUs (AMD EPYC), summing to 2.0 min.", "r²SCAN+rVV10 single point, 13 runs (63 atoms, 4 k-points, charged cell): 19 to 29 s each on 16 vCPUs (AMD EPYC), summing to 5.3 min.", "Together these used 3.2 vCPU-hours."]}}